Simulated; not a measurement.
{"formula": "MnRh4In3", "space_group": "P4/mmm", "property": "magnetic ground state among collinear orders", "method": {"name": "r²SCAN", "program": "dft", "known_error": "On metals of V to Ni other than oxides and halides in our tests, it told rightly whether a magnet has a net moment or is an antiferromagnet in 82 of 96, made strong magnets' net moments 14% too large on average, and gave moments to 13 of 22 that have no magnetic order. Its competing phases and elements may have used one too. Put on one zero, their energies agreed within 0.13 meV per atom in nine of ten, but about one magnetic run in fifty ended in another state."}, "notes": ["The moments are spins alone, and a site's is that within a sphere whose radius is about 0.4 of its atom's shortest bond.", "The polarisation is averaged over about 0.1 eV.", "Moments that are too large can reverse the polarisation's sign, as they do in iron.", "In our tests r²SCAN made most magnetic metals' net moments too large, a few by over half. A weak moment can be several times too large, and even a large one may not be real."], "caution": "Some of these results are doubtful; see the notes after them.", "values": {"magnetic_order": "ferromagnetic", "kind_of_order_is_decided_in_this_method": true, "net_moment_μB_per_formula_unit": 4.72, "magnetisation_T": 0.43, "site_moments_μB": {"Mn": 4.12, "Rh": 0.17}, "spin_polarisation_at_fermi_level_percent": 1, "list_of_orders": [{"order": "spins opposed in none of the Mn–Mn pairs at 4.47 Å and 1/6 at 6.33 Å", "energy_meV_per_magnetic_atom": -9.5}, {"order": "spins opposed in none of the Mn–Mn pairs at 4.47 Å and 1/3 at 6.33 Å", "energy_meV_per_magnetic_atom": -0.3}, {"order": "parallel spins", "energy_meV_per_magnetic_atom": 0}, {"order": "spins opposed in all of the Mn–Mn pairs at 4.47 Å and none at 6.33 Å", "energy_meV_per_magnetic_atom": 15.0}]}, "structure": {"cell": {"a": 4.474, "c": 6.338}, "sites": [["Mn", "1a", 0, 0, 0], ["Rh", "4i", 0, 0.5, 0.2471], ["In", "1b", 0, 0, 0.5], ["In", "1c", 0.5, 0.5, 0], ["In", "1d", 0.5, 0.5, 0.5]], "relaxed_in": "r²SCAN", "starting_structure": "a calculated one from the Alexandria database"}, "ground_state": {"method": "r²SCAN", "program": "dft", "energy_above_hull_meV_per_atom": 0}, "notes_on_the_results": {"notes": ["By their coarse meshes of k-points, the list's energies can be several meV off.", "This is the lowest state found from eight collinear starts. The list's distances and energies, per Mn, are from rougher runs with fewer k-points, on the structure relaxed from parallel spins. With the full k-points, and relaxed only where that promised a gain, the best other state lies 14.0 meV per Mn higher. The list leaves out further states, from +17.4 up."]}}